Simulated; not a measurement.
{"property": "core-level binding energies and their shifts (XPS)", "surface": "bare Ru(0001)", "species": "tBuCOOH (pivalic acid), adsorbed whole. 1 of its O is bonded to 1 Ru of the surface.", "structure_from": "r²SCAN+rVV10 in our DFT code relaxed it, after a search with a learned potential. It's the lowest structure found in which the adsorbate stays whole, and its reactions, which may lead lower, weren't searched for. In that functional it lies at -1.27 eV from the clean slab and the free adsorbate.", "series": ["Core levels after adsorption of the carboxylic acids, RCOOH, on bare Ru(0001), changing the group R", "Core levels after adsorption of tBuCOOH on the close-packed faces of bare metals, changing the metal", "Core levels after adsorption of tBuCOOH on the metals, nitrides and oxides that meet in selective deposition, changing the surface", "Core levels after adsorption of tBuCOOH on Ru(0001), changing how the surface is ended"], "slab": "The slab was cut from the bulk crystal, with 4 atomic layers. The lowest 2 are held at the bulk's places. Here its cell has 64 Ru, 5 C, 2 O and 10 H in all, on 1.01 nm², which makes 0.99 of the added species per nm².", "definition": "A binding energy is the energy that takes one electron out of that atom's core shell, with the other electrons relaxed and the nuclei held, as in the main line of an X-ray photoelectron spectrum (XPS). It counts from the Fermi level. For a shift from a gas, the clean face's work function is added. A shift is this line less the other, so that a positive one is a higher binding energy. Its initial-state part is the change in the depth of the shell's Kohn–Sham level without a hole, and its final-state part is the rest, which is negative where the hole is better screened. Satellites, multiplets and vibrations are left out.", "method": "Plane-wave PAW DFT in VASP 6.6.1, in r²SCAN, RPBE and PBEsol, all on that one structure, with a cutoff of 450 eV, real-space projectors, Gaussian smearing of 0.15 eV, a shifted 3×3 mesh, and the Coulomb kernel cut off across the vacuum. The PAW files are Ru, C, O and H. Each energy is the difference of two self-consistent total energies, with and without the hole (ΔSCF). The hole is spherical and has no spin, and the rest of the core is frozen. The runs have no spin. The electron goes to the Fermi level. Our own classical correction, for a charge and its mirror image with the calculated dipole, takes out the repulsion of the hole's periodic images. Charges are Bader's, from critic2, and count the hole's own. They're only a rough guide to a shift, since a hole makes its atom's basin swell, and the border between two atoms of one element moves easily. So a species' gain of Bader electrons overstates what the hole draws from the slab, most of all where its atom is bonded to the surface. A bond here is a distance within about 0.4 Å of the sum of two covalent radii.", "scale": "The calculation gives only differences, so each functional is made to match one measured line of each element, which no shift depends on: O 1s at 539.9 eV in H2O gas (as given by Ozaki et al., 2016); C 1s at 290.84 eV in CH4 gas (as given by Wang and Chong, 2025); Ru 3d5/2 at 280 eV from the Fermi level in ruthenium (as given by the X-Ray Data Booklet).", "known_errors": "Our lab check was on faces of metals, clean and with atoms or small molecules. r²SCAN missed 19 measured shifts of the substrate's own top atoms by 0.07 eV on average, or 20% of their mean size (RPBE by 0.06 eV and PBEsol by 0.06 eV), and by 0.1 at most, and had the right sign in 15 of the 15 of 0.2 eV or more. It missed 34 binding energies by 0.20 eV on average, or 0.05% (RPBE by 0.26 eV and PBEsol by 0.27 eV), and by 0.7 at most. In a change of those from one species or surface to another it missed by 0.29 eV, or 23% of the changes' mean size. That met our own marks. It had no case like this one, with such a species on this sort of substrate, so these values' errors may be larger. On the molecules by which we chose the PAW files, r²SCAN's shifts differed on average from those of all-electron PySCF, whose whole core relaxes, by 0.03 eV for O (2%; 8 molecules; 0.05 eV in the final-state part alone), 0.05 eV for C (1%; 10 molecules; 0.03 eV in the final-state part alone) and 0.34 eV for Ru (5%; 3 molecules; 0.07 eV in the final-state part alone). In tests on Al, Cu or Ru, a line moved by 0.02 eV on average and 0.07 at most with the holes twice as far apart, at the same coverage (6 holes, in PBEsol); by 0.01 eV on average and 0.02 at most with a finer k-mesh (6 holes, in PBEsol); by 0.04 eV on average and 0.14 at most with a cutoff of 600 eV and exact projectors (6 holes, in r²SCAN). At the top of a tall species the holes' distance moved one by 0.11 eV. No thicker slab of a metal was tested. No shift of a surface species from a free molecule was checked against measurements, and such a one also has the error of the face's vacuum level. The lines are for this coverage, and include the field of the species in the other cells. In three PBEsol tests outside metals, a quarter of the coverage moved a line by 0.14 to 0.37 eV, or 14 to 27% of the species' change to the vacuum level. A line also depends on its structure: bonds 0.02 Å shorter moved one molecule's Hf 4f by 0.22 eV.", "substrate": {"about": "Its own lines are of a hole in a supercell of 96 atoms of the bulk crystal, at the slab's calculated lattice. The scales' crystals have lattices of their own, so even a pure metal's line can differ a little from the one that sets its scale.", "binding_energy_eV": {"Ru 3d5/2": {"r²SCAN": 279.99, "RPBE": 280.0, "PBEsol": 279.99}}, "clean_face's_work_function_eV": {"r²SCAN": 5.05, "RPBE": 4.87, "PBEsol": 5.17}, "work_function_with_the_species_in_r²SCAN_eV": 4.07}, "lines": [{"line": "O 1s", "atom": "O1", "which_is": "O in tBuCOOH, bonded to C, and to Ru of the surface", "atoms_like_it_with_itself": 1, "bond_lengths_ang": {"C": [1.24], "surface Ru": [2.13]}, "height_over_the_clean_face's_outermost_heavy_atom_ang": 2.1, "binding_energy_eV": {"r²SCAN": 532.2, "RPBE": 532.09, "PBEsol": 532.19}, "shifts": [{"from": "free tBuCOOH's O bonded to C", "eV": {"r²SCAN": -0.59, "RPBE": -0.77, "PBEsol": -0.55}, "initial-state_part_in_r²SCAN_eV": 2.25, "final-state_part_in_r²SCAN_eV": -2.84}], "in_r²SCAN": {"bader_charge_without_and_with_the_hole_e": [-1.2, -0.74], "species'_gain_of_bader_electrons_with_the_hole": 0.54, "correction_for_the_hole's_images_already_included_eV": -0.02}}, {"line": "C 1s", "atom": "C2", "which_is": "C in tBuCOOH, bonded to 2 O and C", "atoms_like_it_with_itself": 1, "bond_lengths_ang": {"O": [1.24, 1.31], "C": [1.51]}, "height_over_the_clean_face's_outermost_heavy_atom_ang": 3.1, "binding_energy_eV": {"r²SCAN": 287.39, "RPBE": 287.18, "PBEsol": 287.29}, "shifts": [{"from": "free tBuCOOH's C bonded to 2 O and C", "eV": {"r²SCAN": -2.14, "RPBE": -2.26, "PBEsol": -2.04}, "initial-state_part_in_r²SCAN_eV": 1.64, "final-state_part_in_r²SCAN_eV": -3.78}], "in_r²SCAN": {"bader_charge_without_and_with_the_hole_e": [1.55, 0.35], "species'_gain_of_bader_electrons_with_the_hole": 0.9, "correction_for_the_hole's_images_already_included_eV": -0.01}}, {"line": "O 1s", "atom": "O3", "which_is": "O in tBuCOOH, bonded to H and C", "atoms_like_it_with_itself": 1, "bond_lengths_ang": {"H": [1.0], "C": [1.31]}, "height_over_the_clean_face's_outermost_heavy_atom_ang": 3.1, "binding_energy_eV": {"r²SCAN": 533.17, "RPBE": 533.07, "PBEsol": 533.06}, "shifts": [{"from": "free tBuCOOH's O bonded to H and C", "eV": {"r²SCAN": -1.6, "RPBE": -1.74, "PBEsol": -1.59}, "initial-state_part_in_r²SCAN_eV": 1.36, "final-state_part_in_r²SCAN_eV": -2.96}], "in_r²SCAN": {"bader_charge_without_and_with_the_hole_e": [-1.22, -0.81], "species'_gain_of_bader_electrons_with_the_hole": 0.62, "correction_for_the_hole's_images_already_included_eV": -0.04}}, {"line": "C 1s", "atom": "C4", "which_is": "C in tBuCOOH, bonded to 3 H and C", "atoms_like_it_with_itself": 3, "bond_lengths_ang": {"H": [1.09, 1.09, 1.09], "C": [1.53]}, "height_over_the_clean_face's_outermost_heavy_atom_ang": 5.6, "doubt": "With a hole in every cell the work function is under 2 eV, so the species probably draws too many electrons. In one such test, putting the holes twice as far apart cut those by 30%, and the line by 0.11 eV. The hole draws much of an electron from the slab, although it lies over 4 Å above the surface. That state may be weak in a spectrum, whose main line would then lie higher.", "binding_energy_eV": {"r²SCAN": 285.66, "RPBE": 285.63, "PBEsol": 285.5}, "shifts": [{"from": "free tBuCOOH's C bonded to 3 H and C", "eV": {"r²SCAN": 0.02, "RPBE": -0.14, "PBEsol": -0.03}, "initial-state_part_in_r²SCAN_eV": 0.92, "final-state_part_in_r²SCAN_eV": -0.9}], "in_r²SCAN": {"bader_charge_without_and_with_the_hole_e": [-0.03, -1.14], "species'_gain_of_bader_electrons_with_the_hole": 0.51, "range_of_the_like_atoms'_initial-state_shifts_from_this_one_eV": [-0.13, 0.09], "correction_for_the_hole's_images_already_included_eV": -0.25}}, {"line": "C 1s", "atom": "C5", "which_is": "C in tBuCOOH, bonded to 4 C", "atoms_like_it_with_itself": 1, "bond_lengths_ang": {"C": [1.51, 1.53, 1.53, 1.54]}, "height_over_the_clean_face's_outermost_heavy_atom_ang": 4.4, "doubt": "With a hole in every cell the work function is under 2 eV, so the species probably draws too many electrons. In one such test, putting the holes twice as far apart cut those by 30%, and the line by 0.11 eV. The hole draws much of an electron from the slab, although it lies over 4 Å above the surface. That state may be weak in a spectrum, whose main line would then lie higher.", "binding_energy_eV": {"r²SCAN": 285.85, "RPBE": 285.87, "PBEsol": 285.82}, "shifts": [{"from": "free tBuCOOH's C bonded to 4 C", "eV": {"r²SCAN": -0.4, "RPBE": -0.49, "PBEsol": -0.42}, "initial-state_part_in_r²SCAN_eV": 1.15, "final-state_part_in_r²SCAN_eV": -1.55}], "in_r²SCAN": {"bader_charge_without_and_with_the_hole_e": [0.1, -0.99], "species'_gain_of_bader_electrons_with_the_hole": 0.42, "correction_for_the_hole's_images_already_included_eV": -0.28}}, {"line": "Ru 3d5/2", "atom": "Ru6", "which_is": "surface Ru bonded to 9 Ru, and to O of the species", "atoms_like_it_with_itself": 1, "bond_lengths_ang": {"Ru": "2.60 to 2.73", "species O": [2.13]}, "height_over_the_clean_face's_outermost_heavy_atom_ang": 0.0, "binding_energy_eV": {"r²SCAN": 279.87, "RPBE": 279.87, "PBEsol": 279.9}, "shifts": [{"from": "the substrate's own line", "eV": {"r²SCAN": -0.12, "RPBE": -0.13, "PBEsol": -0.09}, "initial-state_part_in_r²SCAN_eV": -0.07, "final-state_part_in_r²SCAN_eV": -0.05}], "in_r²SCAN": {"bader_charge_without_and_with_the_hole_e": [0.14, -0.14], "correction_for_the_hole's_images_already_included_eV": 0.0}}], "agreement_of_the_functionals": {"shifts_whose_sign_they_agree_on": 4, "shifts_whose_sign_they_disagree_on": 0, "other_shifts_within_0.1_eV_of_zero_in_one_or_more": 2, "their_mean_span": "0.15 eV, or 18% of the shifts' mean size"}, "clean_face's_top_atoms'_binding_energies_in_r²SCAN_eV": ["Ru bonded to 9 Ru, 0.0 Å deep: 279.65", "Ru bonded to 12 Ru, 2.0 Å deep: 280.16"], "structure": {"about": "In Å, with z along the outward normal. The atoms with lines are numbered, and the rest of the species and the slab's nearest atoms follow.", "cell_ang": [[10.788, 0.0, 0.0], [-5.394, 9.343, 0.0], [0.0, 0.0, 23.0]], "atoms": ["O1 0.00 0.00 0.00", "C2 -0.73 0.20 0.98", "O3 -1.81 0.94 0.93", "C4 -0.87 0.39 3.47", "C5 -0.47 -0.50 2.29", "Ru6 -0.26 0.32 -2.09", "C -1.35 -1.76 2.24", "C 1.01 -0.89 2.38", "H -1.09 -2.39 1.39", "H -2.41 -1.50 2.17", "H -1.19 -2.34 3.15", "H 1.18 -1.42 3.32", "H 1.29 -1.55 1.55", "H 1.65 -0.02 2.34", "H -1.92 0.66 3.43", "H -0.69 -0.16 4.40", "H -0.28 1.31 3.49", "H -1.95 1.26 -0.01", "Ru -2.99 0.32 -2.14", "Ru -1.62 2.68 -2.14", "Ru -1.61 1.10 -4.17", "Ru -0.26 -1.24 -4.18", "Ru 1.08 1.10 -4.18", "Ru 1.09 -2.04 -2.14", "Ru 2.46 0.33 -2.14", "Ru 1.09 2.68 -2.14", "Ru -1.63 -2.04 -2.14", "Ru -4.31 2.65 -2.13"]}, "run_times": ["the ground state of a slab in VASP, in PBEsol and then RPBE and then r²SCAN (81 atoms): 1,930 s on 16 vCPUs (AMD EPYC).", "a core hole of a slab in VASP, in PBEsol and then RPBE and then r²SCAN, 6 runs (81 atoms): 1,128 to 2,074 s each on 16 vCPUs (AMD EPYC, Intel Xeon)."]}